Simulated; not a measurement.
{"series": "Hyperfine couplings: single H atoms in oxygen vacancies in amorphous In–Zn oxide (In:Zn = 1:5)", "what_changes": "the site", "about": "These values are gathered from the members' own records, and the series may have further members that aren't given here. A pair of members is compared in the methods that have both. The methods disagree on it if two put it in opposite orders, each by more than any stated margin, and it's otherwise too close to tell if one is within that margin. Signs are counted likewise. A percentage is null where the mean size is within the margin. Agreement between methods doesn't show that they're right.", "quantities": [{"quantity": "the standard deviation of the whole ESR pattern at charge 0 (with one electron trapped on metals), in mT", "methods_and_checks": ["Plane-wave PAW DFT in VASP 6.6.1, with the potentials In_d, Ga_d_GW, Zn, O and H, at 450 eV, in a periodic amorphous cell of about 72 metal atoms, made self-consistent at the one k-point (¼, ¼, ¼). Each run begins with a rough one in PBEsol, which in a charged cell gives a BRMIX warning, as it starts from neutral atoms. Every run is a single point at a structure that r²SCAN relaxed in our DFT code, in a cell that a learned potential had quenched. A defect's structure is a minimum from a search about one site. It needn't be the lowest there, nor its charge the stable one. The cell has one defect for about 100 O, and a uniform background cancels any charge. Its O are matched to the perfect film's by the least movement, which also names any vacant site, and a distance from the defect is from the nearest of that site and its H. r²SCAN and LAK are meta-GGAs, and HSE06 is a screened hybrid. A hyperfine coupling, as ESR or ENDOR sees it, is between the cell's one unpaired electron and a nucleus, with the atoms at rest, scalar relativity and no spin–orbit coupling. It has an isotropic (Fermi contact) part and a dipolar one, and its principal values include both. The core's polarisation is included for O, and left out for the metals. The nuclear g-factors are 5.586 for ¹H, −0.758 for ¹⁷O, 1.231 for ¹¹⁵In, 1.344 for ⁶⁹Ga and 0.350 for ⁶⁷Zn, from PySCF's table. An atom's spin is that within its own sphere, so the atoms' spins add up to less than one, and H's small sphere holds only about 37% of a neutral H atom's. The spread is the share of the atoms over which the spin lies, by the participation ratio of their spins' sizes. The pattern's standard deviation is that in field of all the ESR lines together, resolved splittings included, from the couplings of all the cell's In, Ga and H, taken as those isotopes, over all directions, at a g of 2 and in a much greater field. It isn't one line's width, and where one nucleus gives most of it, ESR may see separate lines. In, Ga and Zn count as bonded to O within 2.65, 2.35 and 2.5 Å, and to H within 2.45, 2.2 and 2.25, and H to O within 1.3. Such a form is almost never the stable one, and many sites have none. Of about 2,100, 99% lay over the mean of the two neighbouring charges in HSE06, and a neutral H atom by 1.7 to 3.2 eV. In eight small radicals in r²SCAN, each element's largest principal values were on average within 3% of those of PySCF with all electrons. In another, whose spin lies in a p orbital of O, r²SCAN's isotropic part there was 50% too large, and HSE06's 4%. At a Zn with spin in its d shell, the core's term that is left out can exceed the isotropic coupling. In six defects' cells in r²SCAN, four k-points moved the largest isotropic coupling by at most 3%, though in three the gap closed, so a larger cell, which wasn't tried, might not hold the electron so. LAK's and HSE06's values are at r²SCAN's structure, and would differ at their own. No second code has repeated a film. Against the largest principal values at ten nuclei, of interstitial Zn in ZnSe, H in CaF₂, muonium in MgO and the radicals ZnH, GaO and InO, HSE06's median miss was 5%, with eight within 30%, which passes our bars of 15% and three quarters. r²SCAN's was 5%, and LAK's 6%. But the only Ga and In among them, in GaO and InO, were 46 and 68% too small in HSE06, 30 and 44% in r²SCAN, and 10 and 12% in LAK. We found no measured coupling of a vacancy, or in a film."], "members": [{"member": "cell 1, site 141", "note": "Its form is shallow in r²SCAN, and may ionise in a larger cell.", "r²SCAN": 640.2, "LAK": 671.2, "HSE06": 692.2}, {"member": "cell 3, site 145"}, {"member": "cell 3, site 78", "r²SCAN": 426.4, "LAK": 468.0, "HSE06": 477.6}, {"member": "cell 4, site 113", "note": "Its form is shallow in r²SCAN, and may ionise in a larger cell. Its form is a separate and much higher structure.", "r²SCAN": 105.8, "LAK": 105.7, "HSE06": 122.6}, {"member": "cell 4, site 115", "note": "Its form is shallow in r²SCAN, and may ionise in a larger cell.", "r²SCAN": 9.1, "LAK": 6.5, "HSE06": 6.9}, {"member": "cell 4, site 79", "note": "Its form is shallow in r²SCAN, and may ionise in a larger cell.", "r²SCAN": 241.1, "LAK": 244.7, "HSE06": 271.9}, {"member": "cell 6, site 120", "note": "Its form is shallow in r²SCAN, and may ionise in a larger cell.", "r²SCAN": 17.9, "LAK": 12.3, "HSE06": 14.9}, {"member": "cell 6, site 72", "note": "Its form lies over another that a wider search found at its site. Its form relaxes to another structure in HSE06."}, {"member": "cell 6, site 72, from a later search", "note": "Its form is shallow in r²SCAN, and may ionise in a larger cell."}]}, {"quantity": "¹H's isotropic coupling at an H that isn't a hydroxyl's at charge 0 (with one electron trapped on metals), in MHz", "methods_and_checks": ["Plane-wave PAW DFT in VASP 6.6.1, with the potentials In_d, Ga_d_GW, Zn, O and H, at 450 eV, in a periodic amorphous cell of about 72 metal atoms, made self-consistent at the one k-point (¼, ¼, ¼). Each run begins with a rough one in PBEsol, which in a charged cell gives a BRMIX warning, as it starts from neutral atoms. Every run is a single point at a structure that r²SCAN relaxed in our DFT code, in a cell that a learned potential had quenched. A defect's structure is a minimum from a search about one site. It needn't be the lowest there, nor its charge the stable one. The cell has one defect for about 100 O, and a uniform background cancels any charge. Its O are matched to the perfect film's by the least movement, which also names any vacant site, and a distance from the defect is from the nearest of that site and its H. r²SCAN and LAK are meta-GGAs, and HSE06 is a screened hybrid. A hyperfine coupling, as ESR or ENDOR sees it, is between the cell's one unpaired electron and a nucleus, with the atoms at rest, scalar relativity and no spin–orbit coupling. It has an isotropic (Fermi contact) part and a dipolar one, and its principal values include both. The core's polarisation is included for O, and left out for the metals. The nuclear g-factors are 5.586 for ¹H, −0.758 for ¹⁷O, 1.231 for ¹¹⁵In, 1.344 for ⁶⁹Ga and 0.350 for ⁶⁷Zn, from PySCF's table. An atom's spin is that within its own sphere, so the atoms' spins add up to less than one, and H's small sphere holds only about 37% of a neutral H atom's. The spread is the share of the atoms over which the spin lies, by the participation ratio of their spins' sizes. The pattern's standard deviation is that in field of all the ESR lines together, resolved splittings included, from the couplings of all the cell's In, Ga and H, taken as those isotopes, over all directions, at a g of 2 and in a much greater field. It isn't one line's width, and where one nucleus gives most of it, ESR may see separate lines. In, Ga and Zn count as bonded to O within 2.65, 2.35 and 2.5 Å, and to H within 2.45, 2.2 and 2.25, and H to O within 1.3. Such a form is almost never the stable one, and many sites have none. Of about 2,100, 99% lay over the mean of the two neighbouring charges in HSE06, and a neutral H atom by 1.7 to 3.2 eV. In eight small radicals in r²SCAN, each element's largest principal values were on average within 3% of those of PySCF with all electrons. In another, whose spin lies in a p orbital of O, r²SCAN's isotropic part there was 50% too large, and HSE06's 4%. At a Zn with spin in its d shell, the core's term that is left out can exceed the isotropic coupling. In six defects' cells in r²SCAN, four k-points moved the largest isotropic coupling by at most 3%, though in three the gap closed, so a larger cell, which wasn't tried, might not hold the electron so. LAK's and HSE06's values are at r²SCAN's structure, and would differ at their own. No second code has repeated a film. Against the largest principal values at ten nuclei, of interstitial Zn in ZnSe, H in CaF₂, muonium in MgO and the radicals ZnH, GaO and InO, HSE06's median miss was 5%, with eight within 30%, which passes our bars of 15% and three quarters. r²SCAN's was 5%, and LAK's 6%. But the only Ga and In among them, in GaO and InO, were 46 and 68% too small in HSE06, 30 and 44% in r²SCAN, and 10 and 12% in LAK. We found no measured coupling of a vacancy, or in a film."], "members": [{"note": "Its form is shallow in r²SCAN, and may ionise in a larger cell.", "r²SCAN": 45.0, "LAK": 48.0, "HSE06": 35.0}, {"r²SCAN": 78.0, "HSE06": 57.0}, {"note": "Its form is shallow in r²SCAN, and may ionise in a larger cell. Its form is a separate and much higher structure.", "r²SCAN": 3.0, "LAK": 2.0, "HSE06": 2.0}, {"note": "Its form is shallow in r²SCAN, and may ionise in a larger cell.", "r²SCAN": 51.0, "LAK": 49.0, "HSE06": 42.0}, {"note": "Its form is shallow in r²SCAN, and may ionise in a larger cell.", "r²SCAN": 23.0, "LAK": 22.0, "HSE06": 19.0}, {"note": "Its form is shallow in r²SCAN, and may ionise in a larger cell.", "r²SCAN": 52.0, "LAK": 45.0, "HSE06": 43.0}, {"note": "Its form lies over another that a wider search found at its site. Its form relaxes to another structure in HSE06."}, {"note": "Its form is shallow in r²SCAN, and may ionise in a larger cell."}]}, {"quantity": "¹¹⁵In's isotropic coupling at the metal with the most spin at charge 0 (with one electron trapped on metals), in MHz", "methods_and_checks": ["Plane-wave PAW DFT in VASP 6.6.1, with the potentials In_d, Ga_d_GW, Zn, O and H, at 450 eV, in a periodic amorphous cell of about 72 metal atoms, made self-consistent at the one k-point (¼, ¼, ¼). Each run begins with a rough one in PBEsol, which in a charged cell gives a BRMIX warning, as it starts from neutral atoms. Every run is a single point at a structure that r²SCAN relaxed in our DFT code, in a cell that a learned potential had quenched. A defect's structure is a minimum from a search about one site. It needn't be the lowest there, nor its charge the stable one. The cell has one defect for about 100 O, and a uniform background cancels any charge. Its O are matched to the perfect film's by the least movement, which also names any vacant site, and a distance from the defect is from the nearest of that site and its H. r²SCAN and LAK are meta-GGAs, and HSE06 is a screened hybrid. A hyperfine coupling, as ESR or ENDOR sees it, is between the cell's one unpaired electron and a nucleus, with the atoms at rest, scalar relativity and no spin–orbit coupling. It has an isotropic (Fermi contact) part and a dipolar one, and its principal values include both. The core's polarisation is included for O, and left out for the metals. The nuclear g-factors are 5.586 for ¹H, −0.758 for ¹⁷O, 1.231 for ¹¹⁵In, 1.344 for ⁶⁹Ga and 0.350 for ⁶⁷Zn, from PySCF's table. An atom's spin is that within its own sphere, so the atoms' spins add up to less than one, and H's small sphere holds only about 37% of a neutral H atom's. The spread is the share of the atoms over which the spin lies, by the participation ratio of their spins' sizes. The pattern's standard deviation is that in field of all the ESR lines together, resolved splittings included, from the couplings of all the cell's In, Ga and H, taken as those isotopes, over all directions, at a g of 2 and in a much greater field. It isn't one line's width, and where one nucleus gives most of it, ESR may see separate lines. In, Ga and Zn count as bonded to O within 2.65, 2.35 and 2.5 Å, and to H within 2.45, 2.2 and 2.25, and H to O within 1.3. Such a form is almost never the stable one, and many sites have none. Of about 2,100, 99% lay over the mean of the two neighbouring charges in HSE06, and a neutral H atom by 1.7 to 3.2 eV. In eight small radicals in r²SCAN, each element's largest principal values were on average within 3% of those of PySCF with all electrons. In another, whose spin lies in a p orbital of O, r²SCAN's isotropic part there was 50% too large, and HSE06's 4%. At a Zn with spin in its d shell, the core's term that is left out can exceed the isotropic coupling. In six defects' cells in r²SCAN, four k-points moved the largest isotropic coupling by at most 3%, though in three the gap closed, so a larger cell, which wasn't tried, might not hold the electron so. LAK's and HSE06's values are at r²SCAN's structure, and would differ at their own. No second code has repeated a film. Against the largest principal values at ten nuclei, of interstitial Zn in ZnSe, H in CaF₂, muonium in MgO and the radicals ZnH, GaO and InO, HSE06's median miss was 5%, with eight within 30%, which passes our bars of 15% and three quarters. r²SCAN's was 5%, and LAK's 6%. But the only Ga and In among them, in GaO and InO, were 46 and 68% too small in HSE06, 30 and 44% in r²SCAN, and 10 and 12% in LAK. We found no measured coupling of a vacancy, or in a film."], "members": [{"member": "cell 1, site 141, In 2 (4 O)", "note": "Its form is shallow in r²SCAN, and may ionise in a larger cell.", "r²SCAN": 6238.0, "LAK": 6540.0, "HSE06": 6745.0}, {"member": "cell 3, site 78, In 7 (3 O)", "r²SCAN": 4153.0, "LAK": 4558.0, "HSE06": 4652.0}, {"member": "cell 4, site 113, In 2 (4 O)", "note": "Its form is shallow in r²SCAN, and may ionise in a larger cell. Its form is a separate and much higher structure.", "r²SCAN": 1024.0, "LAK": 1024.0, "HSE06": 1189.0}, {"member": "cell 4, site 79, In 4 (4 O)", "note": "Its form is shallow in r²SCAN, and may ionise in a larger cell.", "r²SCAN": 2344.0, "LAK": 2380.0, "HSE06": 2645.0}, {"member": "cell 6, site 72, In 2 (4 O)", "note": "Its form lies over another that a wider search found at its site. Its form relaxes to another structure in HSE06."}, {"member": "cell 6, site 72, from a later search, In 2 (4 O and 1 H)", "note": "Its form is shallow in r²SCAN, and may ionise in a larger cell."}]}, {"quantity": "⁶⁷Zn's isotropic coupling at the metal with the most spin at charge 0 (with one electron trapped on metals), in MHz", "methods_and_checks": ["Plane-wave PAW DFT in VASP 6.6.1, with the potentials In_d, Ga_d_GW, Zn, O and H, at 450 eV, in a periodic amorphous cell of about 72 metal atoms, made self-consistent at the one k-point (¼, ¼, ¼). Each run begins with a rough one in PBEsol, which in a charged cell gives a BRMIX warning, as it starts from neutral atoms. Every run is a single point at a structure that r²SCAN relaxed in our DFT code, in a cell that a learned potential had quenched. A defect's structure is a minimum from a search about one site. It needn't be the lowest there, nor its charge the stable one. The cell has one defect for about 100 O, and a uniform background cancels any charge. Its O are matched to the perfect film's by the least movement, which also names any vacant site, and a distance from the defect is from the nearest of that site and its H. r²SCAN and LAK are meta-GGAs, and HSE06 is a screened hybrid. A hyperfine coupling, as ESR or ENDOR sees it, is between the cell's one unpaired electron and a nucleus, with the atoms at rest, scalar relativity and no spin–orbit coupling. It has an isotropic (Fermi contact) part and a dipolar one, and its principal values include both. The core's polarisation is included for O, and left out for the metals. The nuclear g-factors are 5.586 for ¹H, −0.758 for ¹⁷O, 1.231 for ¹¹⁵In, 1.344 for ⁶⁹Ga and 0.350 for ⁶⁷Zn, from PySCF's table. An atom's spin is that within its own sphere, so the atoms' spins add up to less than one, and H's small sphere holds only about 37% of a neutral H atom's. The spread is the share of the atoms over which the spin lies, by the participation ratio of their spins' sizes. The pattern's standard deviation is that in field of all the ESR lines together, resolved splittings included, from the couplings of all the cell's In, Ga and H, taken as those isotopes, over all directions, at a g of 2 and in a much greater field. It isn't one line's width, and where one nucleus gives most of it, ESR may see separate lines. In, Ga and Zn count as bonded to O within 2.65, 2.35 and 2.5 Å, and to H within 2.45, 2.2 and 2.25, and H to O within 1.3. Such a form is almost never the stable one, and many sites have none. Of about 2,100, 99% lay over the mean of the two neighbouring charges in HSE06, and a neutral H atom by 1.7 to 3.2 eV. In eight small radicals in r²SCAN, each element's largest principal values were on average within 3% of those of PySCF with all electrons. In another, whose spin lies in a p orbital of O, r²SCAN's isotropic part there was 50% too large, and HSE06's 4%. At a Zn with spin in its d shell, the core's term that is left out can exceed the isotropic coupling. In six defects' cells in r²SCAN, four k-points moved the largest isotropic coupling by at most 3%, though in three the gap closed, so a larger cell, which wasn't tried, might not hold the electron so. LAK's and HSE06's values are at r²SCAN's structure, and would differ at their own. No second code has repeated a film. Against the largest principal values at ten nuclei, of interstitial Zn in ZnSe, H in CaF₂, muonium in MgO and the radicals ZnH, GaO and InO, HSE06's median miss was 5%, with eight within 30%, which passes our bars of 15% and three quarters. r²SCAN's was 5%, and LAK's 6%. But the only Ga and In among them, in GaO and InO, were 46 and 68% too small in HSE06, 30 and 44% in r²SCAN, and 10 and 12% in LAK. We found no measured coupling of a vacancy, or in a film."], "members": [{"member": "cell 4, site 115, Zn 53 (3 O)", "note": "Its form is shallow in r²SCAN, and may ionise in a larger cell.", "r²SCAN": 235.0, "LAK": 237.0, "HSE06": 242.0}, {"member": "cell 6, site 120, Zn 42 (3 O)", "note": "Its form is shallow in r²SCAN, and may ionise in a larger cell.", "r²SCAN": 302.0, "LAK": 319.0, "HSE06": 322.0}]}]}